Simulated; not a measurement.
{"formula": "Ti5Mn4Pt", "space_group": "P4/mmm", "property": "altermagnetism and spin splitting", "method": {"name": "r²SCAN", "program": "dft", "known_error": "Its classing of a given order agreed with a second analysis for all 137 antiferromagnets in our tests, so it is as sure as the calculated order and structure."}, "notes": ["The values leave out spin–orbit coupling.", "The remaining notes are on the crystal's structure and ground state.", "r²SCAN can give a metal moments that are too large, or that the real one lacks, and can choose the wrong order."], "caution": "The crystal's structure or ground state is in some doubt; see the notes after the results.", "values": {"is_altermagnet": false, "largest_spin_moment_within_a_sphere_μB": 2.22}, "structure": {"cell": {"a": 3.027, "c": 15.166}, "sites": [["Ti", "1a", 0, 0, 0], ["Ti", "2g", 0, 0, 0.202], ["Ti", "2g", 0, 0, 0.3891], ["Mn", "2h", 0.5, 0.5, 0.0986], ["Mn", "2h", 0.5, 0.5, 0.3002], ["Pt", "1d", 0.5, 0.5, 0.5]], "relaxed_in": "r²SCAN", "starting_structure": "a calculated one from the Alexandria database"}, "ground_state": {"method": "r²SCAN", "program": "dft", "energy_above_hull_meV_per_atom": 31, "magnetic_order": "antiferromagnetic", "kind_of_order_is_decided_in_this_method": false}, "notes_on_the_results": {"notes": ["In the calculated order, spins are parallel out to 12.11 Å, and opposed in all of the Mn1–Mn1 pairs at 12.18 Å and in none at 12.48 Å. That leaves out the Mn atoms with smaller moments. An element's sites are numbered as they come in the structure. The real crystal's pattern can be another.", "It isn't an altermagnet, since a translation takes one spin's atoms to the other's, which makes the two spins' bands the same at every k-point. None of the orders that were searched is one.", "The remaining notes are on the crystal's structure and ground state.", "The magnetic order is undecided, since the lowest states are too close to rank with confidence."]}}